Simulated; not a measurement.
{"material": "amorphous Mg₀.₇B₀.₃O₁.₁₅ on monolayer WS₂", "family": "amorphous insulators on monolayer channels", "design": {"channel": "WS2", "host": "Mg", "guest": "B", "share": 0.3, "nitrogen": 0}, "what": "one cell of amorphous Mg₀.₇B₀.₃O₁.₁₅", "formula": "Mg42B18O69", "method": "Quenched from the melt with the learned potential PET-MAD, which also gave the vibrations, and relaxed with its cell in r²SCAN (our DFT code). The gap with vibrations is from one snapshot, so its difference from the gap at rest is noisy. A gap is at Γ. It passes over one filled level for every 20 anions, and up to as many empty ones that are spread over fewer than ten atoms. The optical permittivity is from r²SCAN in VASP.", "check_against_measurements": {"summary": "This method failed its check, against 20 barriers for holes by photoemission on MoS₂ and WS₂ of one or more layers. A change of insulator was 1.31 eV off (root mean square), where 0.5 was allowed and predicting no change gives 1.28. The values were 1.0 eV off, and the worst, one each of TiO₂ and ZnO, 2.5 eV. Three changes of channel on silica were 0.95 eV off, against 0.57. Six conduction edges by internal photoemission were from 0.4 eV too low to 1.4 eV too high. These figures are from before hydrogen was tethered to the anions in the melt. The channel's gap, which the barrier for electrons subtracts, is unchecked, as are the density, the permittivity and the bonds.", "properties": {}}, "caveats": ["By our own rule, a cell is partly crystallised if its cations' strongest Bragg peak is over half a perfect crystal's. Glassy ones have 0.15 to 0.4 of it, and some lie between.", "The hybrid's gaps of these glasses can miss those of real films by about 2 eV either way. Silica's is 9.9 eV against a measured 8.9 (Afanas'ev and Stesmans, 2000)."], "quench_ps": 14.7, "partly_crystallised": false, "density_g_cm3": 2.658, "optical_permittivity_zz": 2.56, "gap_ev": {"r2scan": 4.293, "hse06": 5.356, "dielectric_dependent_pbe0": 7.46, "dielectric_dependent_pbe0_with_vibrations": 6.96}, "cations": {"B": {"anions_around": 3.0, "median_bond_angstrom": 1.378}, "Mg": {"anions_around": 4.905, "median_bond_angstrom": 2.038}}, "largest_force_left_ev_angstrom": 0.052, "structure_from_learned_potential": {"lattice_angstrom": [[11.343, 0.0, 0.0], [0.0, 11.343, 0.0], [0.0, 0.0, 11.343]], "sites_fractional": [["Mg", 0.6583, 0.3574, 0.4933], ["Mg", 0.0811, 0.9607, 0.7212], ["Mg", 0.7061, 0.7387, 0.7554], ["O", 0.1241, 0.814, 0.2322], ["O", 0.4391, 0.7969, 0.0073], ["Mg", 0.7269, 0.051, 0.1908], ["B", 0.9035, 0.6834, 0.9645], ["O", 0.7276, 0.2502, 0.3802], ["Mg", 0.3845, 0.6525, 0.4589], ["Mg", 0.1011, 0.5724, 0.8528], ["O", 0.3593, 0.1676, 0.6555], ["Mg", 0.5337, 0.5289, 0.1809], ["O", 0.9071, 0.6348, 0.2073], ["O", 0.3475, 0.7753, 0.8022], ["Mg", 0.5919, 0.8416, 0.3069], ["O", 0.7248, 0.7274, 0.3468], ["B", 0.7217, 0.4421, 0.0196], ["O", 0.667, 0.4627, 0.9122], ["O", 0.7084, 0.5146, 0.5111], ["O", 0.8685, 0.1598, 0.2531], ["O", 0.4838, 0.5601, 0.3447], ["O", 0.1076, 0.2603, 0.7009], ["Mg", 0.2536, 0.1981, 0.2409], ["B", 0.7867, 0.568, 0.586], ["Mg", 0.5844, 0.5244, 0.7301], ["O", 0.6722, 0.9832, 0.3676], ["O", 0.5024, 0.3481, 0.2084], ["Mg", 0.625, 0.6287, 0.9795], ["O", 0.7856, 0.715, 0.9761], ["Mg", 0.5418, 0.1683, 0.3646], ["O", 0.053, 0.459, 0.1304], ["O", 0.2564, 0.3343, 0.3515], ["Mg", 0.2731, 0.5111, 0.0962], ["O", 0.6477, 0.1523, 0.7656], ["O", 0.2188, 0.6748, 0.4363], ["O", 0.5037, 0.782, 0.4562], ["Mg", 0.591, 0.1111, 0.9316], ["O", 0.5604, 0.6723, 0.8286], ["O", 0.0064, 0.2054, 0.9762], ["O", 0.4851, 0.8957, 0.1816], ["O", 0.6655, 0.7602, 0.5833], ["O", 0.1526, 0.0528, 0.8585], ["B", 0.3883, 0.4746, 0.6516], ["Mg", 0.7647, 0.0137, 0.7284], ["O", 0.7839, 0.8861, 0.1586], ["O", 0.5521, 0.2621, 0.0206], ["Mg", 0.1196, 0.8244, 0.4321], ["Mg", 0.8416, 0.4591, 0.8116], ["Mg", 0.4722, 0.3876, 0.9326], ["Mg", 0.276, 0.3126, 0.7499], ["B", 0.556, 0.8114, 0.5662], ["B", 0.2884, 0.0078, 0.3652], ["Mg", 0.1153, 0.0714, 0.025], ["O", 0.4925, 0.3024, 0.4724], ["O", 0.2467, 0.9902, 0.2508], ["Mg", 0.5272, 0.2054, 0.634], ["O", 0.1421, 0.8065, 0.7932], ["Mg", 0.3806, 0.9751, 0.0554], ["O", 0.2951, 0.4137, 0.6061], ["O", 0.1137, 0.63, 0.6883], ["B", 0.1028, 0.7466, 0.6837], ["O", 0.2905, 0.1377, 0.0736], ["O", 0.8093, 0.2815, 0.8089], ["Mg", 0.3842, 0.9945, 0.5746], ["B", 0.0682, 0.3648, 0.7436], ["O", 0.9484, 0.8263, 0.3869], ["O", 0.5762, 0.1511, 0.1969], ["O", 0.341, 0.2476, 0.8976], ["B", 0.2646, 0.8428, 0.7605], ["B", 0.5003, 0.8004, 0.1092], ["O", 0.8869, 0.6159, 0.5426], ["B", 0.5448, 0.2544, 0.1417], ["Mg", 0.3177, 0.0801, 0.812], ["O", 0.0726, 0.5326, 0.3954], ["O", 0.9343, 0.5831, 0.9041], ["O", 0.426, 0.4412, 0.7674], ["O", 0.4532, 0.5603, 0.5974], ["Mg", 0.836, 0.2117, 0.9748], ["Mg", 0.0846, 0.3821, 0.2929], ["O", 0.2692, 0.9425, 0.6977], ["Mg", 0.7577, 0.7133, 0.1717], ["O", 0.7404, 0.0764, 0.0115], ["Mg", 0.508, 0.8594, 0.826], ["B", 0.6629, 0.0219, 0.4845], ["O", 0.4527, 0.0132, 0.9007], ["Mg", 0.3873, 0.655, 0.9167], ["Mg", 0.7953, 0.8537, 0.4593], ["Mg", 0.0371, 0.535, 0.5681], ["O", 0.3495, 0.1122, 0.3792], ["Mg", 0.9488, 0.8712, 0.2173], ["O", 0.6915, 0.8928, 0.8299], ["B", 0.9877, 0.1342, 0.2187], ["B", 0.7082, 0.2584, 0.7497], ["O", 0.6526, 0.3339, 0.6703], ["B", 0.1901, 0.9007, 0.1866], ["O", 0.696, 0.5177, 0.1132], ["B", 0.1731, 0.5944, 0.3583], ["O", 0.2169, 0.5798, 0.2469], ["O", 0.006, 0.0292, 0.1628], ["O", 0.0705, 0.8238, 0.6023], ["O", 0.9295, 0.0281, 0.7538], ["Mg", 0.3155, 0.2618, 0.5036], ["Mg", 0.1525, 0.7907, 0.966], ["O", 0.4396, 0.5298, 0.0299], ["Mg", 0.7736, 0.9058, 0.9841], ["O", 0.815, 0.3699, 0.0359], ["O", 0.9899, 0.7559, 0.0128], ["O", 0.1307, 0.4047, 0.8442], ["O", 0.0779, 0.2096, 0.2395], ["O", 0.8953, 0.3631, 0.3111], ["Mg", 0.6155, 0.6351, 0.4388], ["O", 0.2637, 0.9344, 0.4537], ["O", 0.9804, 0.4314, 0.6975], ["O", 0.7578, 0.5731, 0.7056], ["B", 0.8298, 0.2634, 0.3197], ["O", 0.2569, 0.3396, 0.0672], ["O", 0.7511, 0.9922, 0.5581], ["B", 0.2999, 0.2413, 0.0109], ["Mg", 0.0191, 0.1571, 0.812], ["Mg", 0.087, 0.3487, 0.0107], ["O", 0.5012, 0.8815, 0.6437], ["O", 0.5617, 0.0806, 0.5162], ["Mg", 0.0695, 0.6349, 0.1468], ["Mg", 0.4165, 0.4026, 0.3503], ["O", 0.2103, 0.9131, 0.0671], ["Mg", 0.8821, 0.4657, 0.1695], ["Mg", 0.8976, 0.6573, 0.3745], ["O", 0.2092, 0.6286, 0.9801], ["O", 0.5805, 0.7128, 0.1387]]}, "structure_after_r2scan": {"lattice_angstrom": [[11.049, -0.151, 0.093], [-0.151, 11.75, -0.199], [0.093, -0.199, 11.166]], "sites_fractional": [["Mg", 0.6689, 0.3609, 0.4995], ["Mg", 0.0833, 0.9721, 0.72], ["Mg", 0.7148, 0.7364, 0.7844], ["O", 0.1245, 0.8207, 0.219], ["O", 0.4163, 0.7915, 0.0268], ["Mg", 0.7195, 0.0621, 0.1929], ["B", 0.9016, 0.67, 0.9579], ["O", 0.7263, 0.2551, 0.3779], ["Mg", 0.3802, 0.6495, 0.4679], ["Mg", 0.0908, 0.5535, 0.8445], ["O", 0.3574, 0.1554, 0.6515], ["Mg", 0.5228, 0.5301, 0.1794], ["O", 0.9112, 0.627, 0.2023], ["O", 0.3362, 0.7794, 0.8151], ["Mg", 0.6393, 0.8552, 0.2794], ["O", 0.7354, 0.733, 0.3482], ["B", 0.7222, 0.4419, 0.0298], ["O", 0.6739, 0.4547, 0.9177], ["O", 0.6781, 0.5254, 0.5289], ["O", 0.8701, 0.1687, 0.247], ["O", 0.4813, 0.5602, 0.3475], ["O", 0.0674, 0.2549, 0.6804], ["Mg", 0.2644, 0.2198, 0.232], ["B", 0.7742, 0.5773, 0.5917], ["Mg", 0.5669, 0.557, 0.6993], ["O", 0.6635, 0.0068, 0.3558], ["O", 0.4983, 0.3549, 0.2062], ["Mg", 0.6171, 0.6135, 0.9775], ["O", 0.7823, 0.7088, 0.9626], ["Mg", 0.548, 0.1681, 0.3683], ["O", 0.0646, 0.4548, 0.1304], ["O", 0.26, 0.343, 0.3587], ["Mg", 0.2654, 0.5017, 0.09], ["O", 0.6504, 0.1493, 0.7706], ["O", 0.2178, 0.687, 0.4329], ["O", 0.5079, 0.7692, 0.478], ["Mg", 0.5904, 0.1115, 0.9389], ["O", 0.5504, 0.6733, 0.8328], ["O", 0.0003, 0.1965, 0.986], ["O", 0.5194, 0.9081, 0.1666], ["O", 0.6753, 0.7606, 0.6062], ["O", 0.1563, 0.0925, 0.8354], ["B", 0.3824, 0.4499, 0.6582], ["Mg", 0.7498, 0.0018, 0.7273], ["O", 0.7855, 0.8815, 0.1629], ["O", 0.5563, 0.2657, 0.0171], ["Mg", 0.1299, 0.8329, 0.4332], ["Mg", 0.8254, 0.4503, 0.8039], ["Mg", 0.4865, 0.3843, 0.9175], ["Mg", 0.2366, 0.2629, 0.7503], ["B", 0.5635, 0.8093, 0.5828], ["B", 0.2975, 0.0155, 0.3504], ["Mg", 0.1169, 0.0736, 0.0129], ["O", 0.4973, 0.3031, 0.48], ["O", 0.275, 0.9766, 0.2317], ["Mg", 0.5288, 0.2149, 0.6397], ["O", 0.1322, 0.8233, 0.7983], ["Mg", 0.3841, 0.9795, 0.0691], ["O", 0.2849, 0.3816, 0.6313], ["O", 0.0975, 0.6451, 0.6967], ["B", 0.0922, 0.7583, 0.691], ["O", 0.2945, 0.1403, 0.0661], ["O", 0.8266, 0.2676, 0.82], ["Mg", 0.3951, 0.9935, 0.5761], ["B", 0.0488, 0.359, 0.7301], ["O", 0.9564, 0.8277, 0.3911], ["O", 0.5702, 0.1637, 0.1945], ["O", 0.3498, 0.2481, 0.8895], ["B", 0.2606, 0.8476, 0.7664], ["B", 0.5031, 0.8032, 0.1101], ["O", 0.8742, 0.619, 0.5345], ["B", 0.5431, 0.2626, 0.14], ["Mg", 0.3316, 0.0766, 0.814], ["O", 0.072, 0.5423, 0.3915], ["O", 0.9252, 0.5635, 0.9112], ["O", 0.4659, 0.4211, 0.7457], ["O", 0.4117, 0.5512, 0.6033], ["Mg", 0.8292, 0.214, 0.9953], ["Mg", 0.0904, 0.3849, 0.3002], ["O", 0.276, 0.9396, 0.7009], ["Mg", 0.7646, 0.7025, 0.1615], ["O", 0.7399, 0.074, 0.0184], ["Mg", 0.5053, 0.8592, 0.834], ["B", 0.6601, 0.0232, 0.4793], ["O", 0.4539, 0.0084, 0.9092], ["Mg", 0.3821, 0.6554, 0.9207], ["Mg", 0.8104, 0.8335, 0.4925], ["Mg", 0.0303, 0.5482, 0.5668], ["O", 0.3479, 0.1238, 0.3611], ["Mg", 0.952, 0.8849, 0.2278], ["O", 0.6871, 0.8906, 0.8419], ["B", 0.9935, 0.1413, 0.2176], ["B", 0.7275, 0.2432, 0.7502], ["O", 0.6934, 0.3126, 0.6619], ["B", 0.1931, 0.9027, 0.17], ["O", 0.6937, 0.5256, 0.1171], ["B", 0.1738, 0.6058, 0.3517], ["O", 0.2212, 0.5917, 0.2393], ["O", 0.0125, 0.0348, 0.1695], ["O", 0.0649, 0.8278, 0.6043], ["O", 0.9201, 0.0166, 0.7579], ["Mg", 0.3152, 0.2545, 0.503], ["Mg", 0.1619, 0.7782, 0.9625], ["O", 0.4404, 0.5264, 0.0199], ["Mg", 0.7746, 0.9107, 0.9898], ["O", 0.8059, 0.3661, 0.0582], ["O", 0.9921, 0.7408, 0.0027], ["O", 0.1127, 0.3859, 0.8385], ["O", 0.0849, 0.2169, 0.2409], ["O", 0.9014, 0.3653, 0.3184], ["Mg", 0.6162, 0.6417, 0.4256], ["O", 0.2689, 0.9515, 0.445], ["O", 0.9763, 0.4411, 0.6897], ["O", 0.7573, 0.5792, 0.7144], ["B", 0.833, 0.2675, 0.3184], ["O", 0.2596, 0.3334, 0.0655], ["O", 0.745, 0.9803, 0.5495], ["B", 0.3064, 0.2401, 0.0045], ["Mg", 0.9885, 0.1618, 0.8094], ["Mg", 0.0837, 0.338, 0.0103], ["O", 0.5109, 0.8881, 0.655], ["O", 0.5605, 0.0823, 0.5226], ["Mg", 0.073, 0.631, 0.1316], ["Mg", 0.4258, 0.4042, 0.3625], ["O", 0.2005, 0.9207, 0.0475], ["Mg", 0.8911, 0.4631, 0.1775], ["Mg", 0.9092, 0.6639, 0.3681], ["O", 0.204, 0.6164, 0.9733], ["O", 0.5798, 0.715, 0.137]]}, "run_times": ["r²SCAN and HSE06 on the channel in our DFT code, 2 runs (3 to 12 atoms): 22 to 28 s each on 16 vCPUs (AMD EPYC, Intel Xeon).", "melt, quench and vibrations of the glass with PET-MAD, 6 runs (129 atoms): 2,353 to 2,825 s each on 4 vCPUs (AMD EPYC).", "r²SCAN relaxation of the glass in our DFT code, 6 runs (129 atoms): 136 to 597 s each on 16 vCPUs (AMD EPYC, Intel Xeon).", "levels of the glass in our DFT code, once with HSE06 and twice with dielectric-dependent PBE0, 6 runs (129 atoms): 251 to 660 s each on 16 vCPUs (Intel Xeon).", "melt and quench of the film with PET-MAD, 16 runs (156 atoms): 1,926 to 3,214 s each on 4 vCPUs (AMD EPYC).", "relaxation of the sheet on the film with PET-MAD and D3, 16 runs (192 atoms): 480 to 947 s each on 4 vCPUs (AMD EPYC, Intel Xeon).", "r²SCAN+rVV10 relaxation of the stack in our DFT code, 16 runs (192 atoms): 54 to 220 s each on 16 vCPUs (AMD EPYC, Intel Xeon)."]}